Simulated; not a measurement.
{"formula": "Co3Fe(PO4)4", "space_group": "Pm", "property": "band gap", "method": {"name": "HSE06, without phonons or spin–orbit coupling", "program": "dft", "known_error": "In our tests on 44 magnetic insulators of 3d metals, HSE06 missed the measured gap, mostly an edge of absorption, by 0.7 eV on average, and was usually too wide."}, "notes": ["The least direct gap is taken within one spin.", "Excitations within a partly filled d shell can absorb light far below this gap.", "Coordinates of k are in the reciprocal axes of the conventional cell.", "The remaining notes are on the crystal's structure and ground state.", "r²SCAN+U can choose the wrong magnetic order, or give one to a crystal that really has none."], "caution": "The crystal's structure or ground state is in some doubt; see the notes after the results.", "values": {"band_gap_eV": 2.83, "gap_type": "indirect, but nearly direct", "valence_top_at": "zone-boundary point k = (0.5, 0, −0.5)", "conduction_bottom_at": "zone-boundary point k = (0.5, 0, 0)", "least_direct_gap_eV": 2.85, "least_direct_gap_at": "zone-boundary point k = (0.5, 0, 0)", "sizes_of_the_largest_moments_within_atomic_spheres_μB": {"Fe": 4.01, "Co": 3.07, "O": 0.14}}, "structure": {"cell": {"a": 4.801, "b": 5.819, "c": 9.661, "beta": 90.58}, "sites": [["Co", "1a", 0, 0, 0], ["Co", "1a", 0.403, 0, 0.503], ["Co", "1b", 0.4965, 0.5, 0.9616], ["Fe", "1b", 0.8954, 0.5, 0.4597], ["P", "1a", 0.5581, 0, 0.8251], ["P", "1a", 0.8469, 0, 0.3236], ["P", "1b", 0.0639, 0.5, 0.1368], ["P", "1b", 0.3376, 0.5, 0.6406], ["O", "1a", 0.1598, 0, 0.353], ["O", "1a", 0.2457, 0, 0.8523], ["O", "1a", 0.5996, 0, 0.668], ["O", "1a", 0.8007, 0, 0.1673], ["O", "1b", 0.1105, 0.5, 0.2921], ["O", "1b", 0.2898, 0.5, 0.7969], ["O", "1b", 0.6467, 0.5, 0.6132], ["O", "1b", 0.7503, 0.5, 0.1073], ["O", "2c", 0.2129, 0.2933, 0.0666], ["O", "2c", 0.1849, 0.2945, 0.5693], ["O", "2c", 0.7108, 0.2063, 0.8935], ["O", "2c", 0.6979, 0.2059, 0.3947]], "relaxed_in": "r²SCAN+U (U = 2.3 eV on Co and 2.5 eV on Fe)", "starting_structure": "a calculated one from the Materials Project"}, "ground_state": {"method": "r²SCAN+U", "program": "dft", "energy_above_hull_meV_per_atom": 44, "band_gap_eV": 1.54, "magnetic_order": "ferrimagnetic", "kind_of_order_is_decided_in_this_method": false}, "notes_on_the_results": {"notes": ["Both edges belong to the majority spin.", "The remaining notes are on the crystal's structure and ground state.", "The magnetic order is undecided, since the lowest states are too close to rank with confidence."]}, "run_times": {"this_property": ["HSE06 single point with band energies (24 atoms, 30 k-points, bands at 9 k-points, spin-polarised): 2.4 min on 16 vCPUs (Intel Xeon)."]}}